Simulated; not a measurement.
{"formula": "ThZrF8", "space_group": "P2_1/c", "property": "Bader charges", "method": {"name": "r²SCAN, with Bader's analysis of the density", "program": "our DFT code", "known_error": "In our tests on over 100 crystals, our DFT code's and VASP's mean charges of an element differed by 0.01 e in the median, and by about 0.3 e at most, in perchlorates, where our DFT code's match a calculation with all the electrons."}, "notes": ["A Bader charge is not an oxidation state: in a salt it's usually smaller, and in an alloy it also counts how the atoms share the space.", "Our own script averages the atoms' charges, and gives any maximum of the density on a bond between two like atoms of a non-metal or metalloid to those atoms.", "The values leave out spin–orbit coupling.", "The remaining notes are on the crystal's structure and ground state.", "The gap of a halide in r²SCAN is typically 25 to 35% too narrow, by our tests."], "structure": {"cell": {"a": 8.264, "b": 8.557, "c": 16.435, "beta": 100.74}, "sites": [["Th", "4e", 0.1657, 0.0971, 0.3892], ["Th", "4e", 0.2782, 0.5926, 0.3221], ["Zr", "4e", 0.205, 0.2236, 0.1358], ["Zr", "4e", 0.3256, 0.7353, 0.5789], ["F", "4e", 0.0276, 0.635, 0.3752], ["F", "4e", 0.0453, 0.0903, 0.5949], ["F", "4e", 0.0485, 0.6095, 0.2209], ["F", "4e", 0.0805, 0.7222, 0.0743], ["F", "4e", 0.1608, 0.1433, 0.8513], ["F", "4e", 0.2267, 0.5134, 0.5994], ["F", "4e", 0.2331, 0.2447, 0.5148], ["F", "4e", 0.2322, 0.6408, 0.8362], ["F", "4e", 0.2443, 0.1256, 0.2513], ["F", "4e", 0.2723, 0.5708, 0.0028], ["F", "4e", 0.2929, 0.0903, 0.7111], ["F", "4e", 0.3379, 0.6331, 0.4684], ["F", "4e", 0.3459, 0.7146, 0.2007], ["F", "4e", 0.4551, 0.1326, 0.4094], ["F", "4e", 0.4576, 0.2062, 0.1466], ["F", "4e", 0.4784, 0.0882, 0.8765]], "relaxed_in": "r²SCAN", "starting_structure": "a calculated one from the Materials Project"}, "values": {"mean_charges_e": {"Th": 3.12, "Zr": 2.92, "F": -0.75}, "mean_basin_volumes_Å3": {"Th": 16.1, "Zr": 9.7, "F": 14.3}}, "ground_state": {"method": "r²SCAN", "program": "our DFT code", "energy_above_hull_meV_per_atom": 0, "magnetic_order": "none"}, "notes_on_the_results": {"notes": ["The basins leave out 2% of the cell, where the density is under 0.001 electrons per bohr³."]}, "run_times": {"this_property": ["Our DFT code, r²SCAN single point with Bader charges (80 atoms, 40 k-points): 1.8 min on 16 vCPUs (Intel Xeon)."]}}